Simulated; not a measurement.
{"series": "added X (16.3 per nm², or 4 for each (1×1) cell of the unreconstructed face), on bare InP(110)", "what_changes": "the halogen X", "about": "These values are gathered from the members' own records, and the series may have further members that aren't given here. A pair of members is compared in the methods that have both. The methods disagree on it if two put it in opposite orders, each by more than any stated margin, and it's otherwise too close to tell if one is within that margin. Signs are counted likewise. A percentage is null where the mean size is within the margin. Agreement between methods doesn't show that they're right.", "quantities": [{"quantity": "the mean energy of 1/2 X₂(g) → X(surface), in eV", "methods_and_checks": ["r²SCAN+rVV10, on the lowest structures that a search on learned potentials and DFT's relaxations found. A mean or a change counts from the starting surface. RPBE, rev-vdW-DF2 and HSE06 are single points on the r²SCAN+rVV10 structures and lattice, and of those only rev-vdW-DF2 has dispersion. The cell keeps the untreated lattice, so a modified layer can be strained. Energies have no zero-point, thermal or spin–orbit terms, and none is a barrier. Against measurements, r²SCAN+rVV10 overbound atoms on metals by a mean 12% of their bonds (28% for halogens), where RPBE erred by 5%, and its shifts of levels were off by 38%. Both missed our marks. No binding energy was checked on a semiconductor."], "members": [{"member": "F", "note": "Back bonds broken in the cell: 10. Added atoms that lie beneath a neighbour: 10. Atoms other than H, N, O, S and halogens that lie over 1.2 Å from the starting places that they best match: 4 P (up to 3.3 Å; 2 lifted by over 1.5 Å, and at most 2.0). New bonds among the surface's own atoms: 1 P–P.", "r²SCAN+rVV10": -3.55, "RPBE": -3.01, "rev-vdW-DF2": -3.29, "HSE06": -3.36}, {"member": "Cl", "note": "Back bonds broken in the cell: 16. Added atoms that lie beneath a neighbour: 6. Atoms other than H, N, O, S and halogens that lie over 1.2 Å from the starting places that they best match: 6 In (up to 1.4 Å) and 6 P (up to 7.5 Å; 6 lifted by over 1.5 Å, and at most 5.5). With so many moved, another matching of the atoms could give far fewer broken and new bonds. New bonds among the surface's own atoms: 4 P–P.", "r²SCAN+rVV10": -1.62, "RPBE": -1.14, "rev-vdW-DF2": -1.47, "HSE06": -1.35}, {"member": "Br", "note": "Back bonds broken in the cell: 25. Added atoms that lie beneath a neighbour: 11. Atoms other than H, N, O, S and halogens that lie over 1.2 Å from the starting places that they best match: 6 In (up to 5.7 Å; 6 lifted by over 1.5 Å, and at most 5.2) and 9 P (up to 7.6 Å; 3 lifted by over 1.5 Å, and at most 7.1). With so many moved, another matching of the atoms could give far fewer broken and new bonds. New bonds among the surface's own atoms: 8 P–P and 6 In–P.", "r²SCAN+rVV10": -1.36, "RPBE": -0.91, "rev-vdW-DF2": -1.22, "HSE06": -1.11}], "agreement": {"margin": 0.03, "all methods": {"on_each_member's_sign": {"agree": 3, "disagree": 0}, "on_each_pair's_order": {"agree": 3, "disagree": 0}}, "RPBE against r²SCAN+rVV10": {"on_each_member's_sign": {"agree": 3, "disagree": 0}, "on_each_pair's_order": {"agree": 3, "disagree": 0}, "mean_difference": 0.49, "mean_absolute_difference_as_percent_of_the_mean_size": 22.5, "mean_absolute_difference_in_changes_between_members_as_percent_of_their_mean_size": 4.1}, "rev-vdW-DF2 against r²SCAN+rVV10": {"on_each_member's_sign": {"agree": 3, "disagree": 0}, "on_each_pair's_order": {"agree": 3, "disagree": 0}, "mean_difference": 0.183, "mean_absolute_difference_as_percent_of_the_mean_size": 8.4, "mean_absolute_difference_in_changes_between_members_as_percent_of_their_mean_size": 5.5}, "HSE06 against r²SCAN+rVV10": {"on_each_member's_sign": {"agree": 3, "disagree": 0}, "on_each_pair's_order": {"agree": 3, "disagree": 0}, "mean_difference": 0.237, "mean_absolute_difference_as_percent_of_the_mean_size": 10.9, "mean_absolute_difference_in_changes_between_members_as_percent_of_their_mean_size": 3.7}}}, {"quantity": "the rise of the vacuum level over the slab's inside, in eV", "methods_and_checks": ["r²SCAN+rVV10, on the lowest structures that a search on learned potentials and DFT's relaxations found. A mean or a change counts from the starting surface. RPBE, rev-vdW-DF2 and HSE06 are single points on the r²SCAN+rVV10 structures and lattice, and of those only rev-vdW-DF2 has dispersion. The cell keeps the untreated lattice, so a modified layer can be strained. Energies have no zero-point, thermal or spin–orbit terms, and none is a barrier. Against measurements, r²SCAN+rVV10 overbound atoms on metals by a mean 12% of their bonds (28% for halogens), where RPBE erred by 5%, and its shifts of levels were off by 38%. Both missed our marks. No binding energy was checked on a semiconductor. A rebuilt layer's shift of levels depends on the structure that its search ended in, which all the methods share. In 76 such layers a second search moved it by a mean 22% (0.24 eV) in r²SCAN+rVV10, and by up to 2 eV, with a change of sign. It moved 78 plain overlayers' shifts by a mean 4%, and seven of those by 0.05 to 0.5 eV."], "members": [{"member": "F", "r²SCAN+rVV10": 0.77, "RPBE": 0.79, "rev-vdW-DF2": 0.84, "HSE06": 0.84}, {"member": "Cl", "RPBE": 1.54, "rev-vdW-DF2": 1.48, "HSE06": 1.71}, {"member": "Br", "r²SCAN+rVV10": 1.53, "RPBE": 1.49, "rev-vdW-DF2": 1.44, "HSE06": 1.65}]}, {"quantity": "the energy to take off InX(g), in eV", "methods_and_checks": ["r²SCAN+rVV10. Each value is one local removal from the lowest structure that a search found, with ligands from within 5 Å. What stays behind was only relaxed, so a value is an upper bound, and can jump by several eV between members with the atom that was within reach and how well its hole heals. All the methods share those structures, so their agreement doesn't make such a jump a trend in etching. None has been checked against a measurement. RPBE, rev-vdW-DF2 and HSE06 are single points on the r²SCAN+rVV10 structures and lattice, and of those only rev-vdW-DF2 has dispersion. The cell keeps the untreated lattice, so a modified layer can be strained. Energies have no zero-point, thermal or spin–orbit terms, and none is a barrier."], "members": [{"member": "F", "note": "Bonds cut: 2 In–P and 2 In–F. It had 1 of its 1 ligand already.", "r²SCAN+rVV10": 2.93, "RPBE": 1.18, "rev-vdW-DF2": 2.06, "HSE06": 2.22}, {"member": "Cl", "note": "Bonds cut: 1 In–P and 4 In–Cl. It had 1 of its 1 ligand already.", "RPBE": 0.66, "rev-vdW-DF2": 1.99, "HSE06": 1.65}]}, {"quantity": "the energy to take off InX₃(g), in eV", "methods_and_checks": ["r²SCAN+rVV10. Each value is one local removal from the lowest structure that a search found, with ligands from within 5 Å. What stays behind was only relaxed, so a value is an upper bound, and can jump by several eV between members with the atom that was within reach and how well its hole heals. All the methods share those structures, so their agreement doesn't make such a jump a trend in etching. None has been checked against a measurement. RPBE, rev-vdW-DF2 and HSE06 are single points on the r²SCAN+rVV10 structures and lattice, and of those only rev-vdW-DF2 has dispersion. The cell keeps the untreated lattice, so a modified layer can be strained. Energies have no zero-point, thermal or spin–orbit terms, and none is a barrier."], "members": [{"member": "F", "note": "Bonds cut: 1 In–P and 4 In–F. It had 3 of its 3 ligands already.", "r²SCAN+rVV10": 4.04, "RPBE": 1.85, "rev-vdW-DF2": 3.23, "HSE06": 2.93}, {"member": "Cl", "note": "Bonds cut: 1 In–P and 5 In–Cl. It had 3 of its 3 ligands, but by the net change it left 1 of those behind, and took 1 from other atoms.", "RPBE": -0.32, "rev-vdW-DF2": 1.82, "HSE06": 0.86}, {"member": "Br", "note": "Bonds cut: 1 In–P, 2 In–Br and 1 P–Br. It had 3 of its 3 ligands, but by the net change it left 1 of those behind, and took 1 from other atoms.", "r²SCAN+rVV10": 1.53, "RPBE": -0.22, "rev-vdW-DF2": 1.31, "HSE06": 0.45}]}, {"quantity": "the energy to take off PX₃(g), in eV", "methods_and_checks": ["r²SCAN+rVV10. Each value is one local removal from the lowest structure that a search found, with ligands from within 5 Å. What stays behind was only relaxed, so a value is an upper bound, and can jump by several eV between members with the atom that was within reach and how well its hole heals. All the methods share those structures, so their agreement doesn't make such a jump a trend in etching. None has been checked against a measurement. RPBE, rev-vdW-DF2 and HSE06 are single points on the r²SCAN+rVV10 structures and lattice, and of those only rev-vdW-DF2 has dispersion. The cell keeps the untreated lattice, so a modified layer can be strained. Energies have no zero-point, thermal or spin–orbit terms, and none is a barrier."], "members": [{"member": "F", "note": "Bonds cut: 1 P–P, 2 In–P and 3 P–F. It had none of its 3 ligands, and took 3 from other atoms.", "r²SCAN+rVV10": 1.44, "RPBE": 0.4, "rev-vdW-DF2": 0.9, "HSE06": 0.99}, {"member": "Cl", "note": "Bonds cut: 1 P–P and 1 P–Cl. It had 2 of its 3 ligands, and took 1 from other atoms. With the rest in its lowest known form it would be 1.04 eV in r²SCAN+rVV10.", "RPBE": 1.05, "rev-vdW-DF2": 2.06, "HSE06": 1.69}, {"member": "Br", "note": "Bonds cut: 1 P–P and 1 P–Br. It had 2 of its 3 ligands, and took 1 from other atoms.", "r²SCAN+rVV10": 1.21, "RPBE": 0.55, "rev-vdW-DF2": 1.1, "HSE06": 0.94}]}]}